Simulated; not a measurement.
{"formula": "Li3Rh2PuS6", "space_group": "C2/m", "property": "magnetic ordering temperature, exchange couplings and magnons", "method": {"name": "r²SCAN fit to collinear orders' energies, with a classical Monte Carlo", "program": "The DFT code and UppASD 6.0.2", "known_error": "Our tests had too few crystals with such spins to give its error."}, "notes": ["These values belong to the calculated collinear order, which may well not be the real one, and another order would have others.", "The couplings are from the energies of collinear orders, with the relaxed crystal held. 10 runs were made, in cells of up to 24 atoms. The k-meshes have 48 to 50 points.", "The Curie–Weiss temperature is much rougher than an ordering temperature, and can have the wrong sign where couplings compete.", "With the same couplings, quantum spins S would have mean-field and Curie–Weiss temperatures (S + 1)/S times as large as these classical ones.", "The remaining notes are on the crystal's structure and ground state.", "A partly filled 5f shell has several states in r²SCAN, and a calculation can end in one that is up to 0.1 eV per atom above the lowest, with another gap and another ranking of the magnetic orders.", "r²SCAN puts the filled 5f levels of plutonium too high and the empty ones too low, so the real gap may be much wider than r²SCAN's.", "The ground state's two gaps alone don't show whether spin–orbit coupling has inverted the bands.", "With spin–orbit coupling a gap in r²SCAN is usually too narrow, unless the bands are inverted, so it needn't be nearer the real one than the gap without.", "r²SCAN can choose the wrong magnetic order, or give one to a crystal that really has none."], "caution": "Some of these results are doubtful; see the notes after them.", "structure": {"cell": {"a": 6.184, "b": 10.701, "c": 6.534, "beta": 108.39}, "sites": [["Li", "2a", 0, 0, 0], ["Li", "4g", 0, 0.3351, 0], ["Rh", "4h", 0, 0.1668, 0.5], ["Pu", "2d", 0, 0.5, 0.5], ["S", "4i", 0.2066, 0, 0.7347], ["S", "8j", 0.237, 0.1866, 0.2688]], "relaxed_in": "r²SCAN", "starting_structure": "a calculated one from the Alexandria database"}, "values": {"neel_temperature_K": null}, "ground_state": {"method": "r²SCAN", "program": "dft", "energy_above_hull_meV_per_atom": 32, "magnetic_order": "antiferromagnetic"}, "notes_on_the_results": {"notes": ["Because of the f moments of Pu, none of the figures below is given as a value.", "They are fitted to E = −Σ J e·e over pairs of unit vectors, so a positive J favours parallel spins. There are 5 couplings, out to 8.3 Å, which take in those of longer bonds. They have as many terms as there are energies, so nothing tests the fit. The spins are Pu 5.0 μB, by the orders' net moments. Spin–orbit coupling is left out, and the functional describes the f moments of Pu badly, so what follows may be far from the truth.", "The chief couplings in meV, each with the first atom's number of such neighbours and how their spins lie: Pu–Pu −1.50 (2 at 6.18 Å, opposed), −1.45 (4 at 6.18 Å, half opposed), +0.19 (2 at 6.53 Å, parallel), −0.18 (2 at 7.45 Å, opposed), −0.20 (4 at 8.25 Å, half opposed).", "All of one atom's couplings add up to: Pu +3.74 meV. In such a sum each counts as positive where it favours this order. In the model, parallel spins lie 6.7 meV per spin above this order, with the structure held.", "Cooled in UppASD, the model ends in a spiral or canted state, 0.84 meV per spin below this order. That gain is 31.0% of the cooled state's energy. In that state the Pu–Pu pairs at 6.18 Å that are parallel in this order have a mean cosine of −0.50, and the Pu–Pu pairs at 6.18 Å that are opposed in this order have a mean cosine of −0.50.", "In a classical Monte Carlo (UppASD) the cooled state orders at 11 K, against 21 K in mean field. That state isn't the collinear order that was calculated. The Curie–Weiss temperature is −37 K for these classical spins.", "The remaining notes are on the crystal's structure and ground state.", "The ground state's moments on plutonium are the spins alone, without the orbital moments that spin–orbit coupling brings. The real moments on plutonium, and their order, may be quite different, or they may vanish."]}, "run_times": {"this_property": ["r²SCAN single point, 10 runs (24 atoms, spin-polarised): from 21 s (50 k-points) to 78 s (48 k-points) on 16 vCPUs, summing to 6.6 min.", "UppASD, classical Heisenberg Monte Carlo temperature scan with the model's ground state (2 spins and 14 couplings per cell, supercells of some thousands of spins): 26 s on 16 vCPUs (Intel Xeon).", "Together these used 1.9 vCPU-hours."]}}